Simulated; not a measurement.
{"formula": "Sr2Ge2Se5", "space_group": "P2_1/c", "property": "Bader charges", "method": {"name": "r²SCAN+rVV10, with Bader's analysis of the density", "program": "our DFT code", "known_error": "In our tests on over 100 crystals, our DFT code's and VASP's mean charges of an element differed by 0.01 e in the median, and by about 0.3 e at most, in perchlorates, where our DFT code's match a calculation with all the electrons."}, "notes": ["Sites are numbered by element in the order of the structure's list, and are given only where an element's atoms differ by 0.05 e or more.", "A Bader charge is not an oxidation state: in a salt it's usually smaller, and in an alloy it also counts how the atoms share the space.", "Our own script averages the atoms' charges, and gives any maximum of the density on a bond between two like atoms of a non-metal or metalloid to those atoms.", "The remaining notes are on the crystal's structure and ground state.", "The gap in r²SCAN+rVV10 is typically 20 to 30% too narrow, by our tests."], "values": {"mean_charges_e": {"Sr": 1.54, "Ge": 0.79, "Se": -0.93}, "charges_of_unlike_sites_e": {"Se1": -0.97, "Se2": -0.74, "Se3": -0.92, "Se4": -1.0, "Se5": -1.03}, "mean_basin_volumes_Å3": {"Sr": 19.8, "Ge": 16.2, "Se": 33.3}}, "structure": {"cell": {"a": 8.451, "b": 12.29, "c": 12.094, "beta": 130.58}, "sites": [["Sr", "4e", 0.0142, 0.1625, 0.4685], ["Sr", "4e", 0.4597, 0.6971, 0.5211], ["Ge", "4e", 0.1589, 0.0507, 0.1638], ["Ge", "4e", 0.4861, 0.0195, 0.6879], ["Se", "4e", 0.0656, 0.2056, 0.2214], ["Se", "4e", 0.0996, 0.0887, 0.9406], ["Se", "4e", 0.253, 0.5575, 0.9575], ["Se", "4e", 0.3224, 0.5079, 0.286], ["Se", "4e", 0.4776, 0.7125, 0.7928]], "relaxed_in": "r²SCAN+rVV10", "starting_structure": "a calculated one from the Materials Project"}, "ground_state": {"method": "r²SCAN+rVV10", "program": "our DFT code", "energy_above_hull_meV_per_atom": 0, "magnetic_order": "none"}, "run_times": {"this_property": ["Our DFT code, r²SCAN+rVV10 single point with Bader charges (36 atoms, 54 k-points): 52 s on 16 vCPUs (AMD EPYC)."]}}